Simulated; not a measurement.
{"formula": "Sr2ZrSnO6", "space_group": "P2_1/c", "property": "Mössbauer parameters", "of": {"nucleus": "119Sn"}, "method": {"name": "r²SCAN", "program": "dft", "known_error": "In our tests its isomer shifts missed 27 measured ones by 0.12 mm/s on average, and its splittings were typically a quarter off, and too large for tin(II)."}, "notes": ["The parameters are for atoms at rest. Velocities are for the γ ray of 23.87 keV. The splitting has the sign of eQVzz, for the excited level's tabulated quadrupole moment Q of −132 mb (Stone, IAEA, INDC(NDS)-0833, 2021).", "The isomer shift is against CaSnO₃ or SnO₂, from the density at the nucleus by a straight line that is fitted to the measured shifts of 27 sites. How well it ranks similar crystals hasn't been tested.", "Spin–orbit coupling is left out, which can move the gradients at and beside Sn. In our tests it moved some heavy elements' by next to nothing, and Bi's in Bi₂Se₃ by over half.", "The remaining notes are on the crystal's structure and ground state.", "The gap in r²SCAN is typically 20 to 30% too narrow, by our tests."], "structure": {"cell": {"a": 5.761, "b": 5.783, "c": 9.977, "beta": 125.22}, "sites": [["Sr", "4e", 0.2561, 0.026, 0.7504], ["Zr", "2a", 0, 0, 0], ["Sn", "2d", 0.5, 0, 0.5], ["O", "4e", 0.1842, 0.014, 0.2517], ["O", "4e", 0.256, 0.7172, 0.0357], ["O", "4e", 0.3188, 0.22, 0.0352]], "relaxed_in": "r²SCAN", "starting_structure": "a calculated one from the Alexandria database"}, "values": {"sites": {"Sn": {"isomer_shift_mm_per_s": 0.05, "quadrupole_splitting_mm_per_s": -0.07, "Vzz_1e21_V_per_m2": 0.77, "asymmetry": 0.39, "Vzz_axis": "at 54° to its shortest bond (to O)"}}}, "ground_state": {"method": "r²SCAN", "program": "dft", "energy_above_hull_meV_per_atom": 0, "magnetic_order": "none"}, "notes_on_the_results": {"notes": ["By Löwdin's projections, Sn's valence shell holds 0.75 s and 1.50 p electrons, of which the p orbital along the axis of Vzz holds 0.50 electrons, and the two across it 0.50 each on average. These counts move charge from anions to cations, so they compare only between sites with like neighbours, and to about 0.03 electron. In our tests an imbalance of under 0.2 electron followed the gradient poorly. In a few test crystals an s electron was worth about +3.6 mm/s of shift, and a p electron −0.4."]}, "run_times": {"this_property": ["r²SCAN single point with electric field gradients (20 atoms, 150 k-points): 9 s on 16 vCPUs (AMD EPYC).", "r²SCAN single point (20 atoms, 150 k-points): 12 s on 16 vCPUs (AMD EPYC).", "Together these used 5.6 vCPU-minutes."]}}